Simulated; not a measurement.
{"formula": "SrEuH2I2", "space_group": "P4mm", "property": "magnetic ground state among collinear orders", "method": {"name": "r²SCAN+rVV10", "program": "dft", "known_error": "On compounds whose moments are Eu's in our tests, it told rightly whether a magnet has a net moment or is an antiferromagnet in 40 of 65, gave a net moment to 25 of the 51 antiferromagnets, and gave moments to all 6 that have no magnetic order. Its competing phases and elements may have used any of our builds. Put on one zero, their energies agreed within 0.13 meV per atom in nine of ten, but about one magnetic run in fifty ended in another state."}, "notes": ["The moments are spins alone, and a site's is that within a sphere whose radius is about 0.4 of its atom's shortest bond.", "The values with spin–orbit coupling rest on a further run, with no atom moved and the spins started along c. All the others leave it out.", "r²SCAN can make the volume of a compound of divalent Eu 5% too small.", "r²SCAN puts europium's filled 4f states too high, so the real gap may be much wider than r²SCAN's.", "With spin–orbit coupling a gap in r²SCAN+rVV10 is usually too narrow, so it needn't be nearer the real one than the gap without."], "caution": "Some of these results are doubtful; see the notes after them.", "values": {"magnetic_order": "ferromagnetic", "kind_of_order_is_decided_in_this_method": false, "net_moment_μB_per_formula_unit": 7.0, "magnetisation_T": 0.54, "site_moments_μB": {"Eu": 6.73}, "with_spin_orbit": {"sizes_of_spin_moments_μB": {"Eu": 6.7}, "net_spin_moment_μB_per_formula_unit": 6.98}, "without_it_on_the_same_k_points": {"sizes_of_spin_moments_μB": {"Eu": 6.73}, "net_spin_moment_μB_per_formula_unit": 7.0}, "list_of_orders": [{"order": "spins opposed in all of the Eu–Eu pairs at 4.25 Å and none at 8.38 Å", "energy_meV_per_magnetic_atom": 0.0}, {"order": "parallel spins", "energy_meV_per_magnetic_atom": 0}, {"order": "spins opposed in all of the Eu–Eu pairs at 4.25 Å and all at 8.38 Å", "energy_meV_per_magnetic_atom": 0.2}, {"order": "spins opposed in none of the Eu–Eu pairs at 4.25 Å and all at 8.38 Å", "energy_meV_per_magnetic_atom": 0.4}]}, "structure": {"cell": {"a": 4.253, "c": 8.378}, "sites": [["Sr", "1a", 0, 0, 0], ["Eu", "1b", 0.5, 0.5, 0.3061], ["H", "2c", 0.5, 0, 0.1563], ["I", "1a", 0, 0, 0.4805], ["I", "1b", 0.5, 0.5, 0.8199]], "relaxed_in": "r²SCAN+rVV10", "starting_structure": "a calculated one from the Open Quantum Materials Database"}, "ground_state": {"method": "r²SCAN+rVV10", "program": "dft", "energy_above_hull_meV_per_atom": 3}, "notes_on_the_results": {"notes": ["By their coarse meshes of k-points, the list's energies can be several meV off.", "The lowest orders that were compared lie within 1 meV per magnetic atom of each other, so in this method the crystal would order only below about 10 K, if at all, unless other pairs of spins couple more strongly.", "The magnetic order is undecided, since the lowest states are too close to rank with confidence. One of them has opposed spins and no net moment, and the values are for another. The pairs that I bridges at over 140° are Eu–I–Eu at 8.38 Å (180°).", "This is the lowest state found from six collinear starts. The list's distances and energies, per Eu, are from rougher runs with fewer k-points, on the structure relaxed from parallel spins. With the two compared states relaxed and with the full k-points, the best other state lies within 0.1 meV per Eu of it. The gap depends on the order: in r²SCAN+rVV10 and on the same k-points, another state, with opposed spins and no net moment, has a gap that is 0.21 eV wider. The list leaves out further states, from +0.5 up."]}}